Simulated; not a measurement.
{"material": "amorphous Si₆₉Ca₃₁ oxide", "nominal_atomic_percent": {"Ca": 11.52, "O": 62.83, "Si": 25.65}, "how_its_cells_were_made": "The learned potential PET-MAD-S 1.6 cooled 6 melts of about 101 atoms (starting temperature 3900 to 4500 K) at 86 to 98 K/ps, with its pressure corrected to DFT's, to 45% of their starting temperature, and then to 300 K in a few ps. VASP, in r²SCAN+rVV10 without spin, then relaxed each glass's atoms and volume at 0 K. Springs kept the hot anions from pairing. So fast a quench leaves more disorder than a real glass has, and the composition may really crystallise or unmix.", "cell": "Number 5 of 6. One cell's values scatter about the glass's.", "atoms_in_the_cell": {"Ca": 11, "O": 63, "Si": 26}, "structure": {"method": "A learned potential's quench, last relaxed in r²SCAN+rVV10 by our DFT code.", "cubic_cell_side_angstrom": 11.336, "positions_angstrom": {"Ca": [[10.38, 6.16, 3.74], [5.12, 3.46, 3.07], [4.79, 11.12, 8.8], [3.8, 11.08, 2.51], [6.33, 6.52, 0.36], [8.32, 1.68, 10.04], [2.92, 8.31, 10.55], [5.92, 7.67, 8.53], [8.07, 3.06, 5.28], [6.23, 11.21, 4.95], [7.45, 8.83, 2.49]], "O": [[7.88, 2.49, 7.72], [2.34, 9.89, 1.24], [4.46, 4.31, 9.5], [11.02, 3.55, 11.1], [5.05, 6.83, 5.15], [9.65, 9.62, 0.08], [6.7, 0.04, 10.42], [9.41, 7.53, 1.88], [9.32, 4.77, 9.4], [6.71, 9.05, 4.57], [9.78, 7.09, 10.56], [2.72, 4.93, 7.59], [0.96, 8.67, 3.26], [1.48, 9.18, 9.0], [7.57, 9.39, 9.07], [9.26, 7.04, 7.96], [5.13, 9.31, 9.93], [10.34, 0.92, 0.12], [7.72, 1.33, 3.84], [0.9, 3.4, 6.55], [4.07, 7.12, 0.7], [3.72, 4.58, 5.07], [3.96, 6.82, 9.0], [0.36, 2.33, 2.04], [3.98, 10.74, 4.75], [6.87, 11.33, 7.42], [3.99, 1.99, 10.59], [10.44, 2.35, 8.91], [3.52, 8.13, 3.18], [1.77, 6.45, 4.33], [8.52, 11.29, 1.72], [6.46, 3.0, 10.57], [8.58, 2.95, 0.58], [1.64, 4.1, 3.42], [2.42, 8.7, 5.52], [7.03, 8.79, 0.31], [1.47, 1.69, 11.19], [8.79, 9.43, 6.79], [9.45, 7.27, 5.28], [2.63, 0.14, 9.49], [9.29, 0.12, 8.39], [0.53, 0.24, 7.93], [10.22, 3.85, 4.81], [0.82, 1.89, 4.48], [5.93, 7.18, 2.5], [3.75, 5.55, 2.76], [2.96, 10.6, 7.24], [6.11, 10.95, 2.63], [6.33, 4.48, 4.8], [2.17, 2.61, 8.75], [7.32, 6.41, 9.69], [6.35, 4.49, 1.43], [5.36, 1.97, 8.44], [3.02, 1.92, 2.82], [0.37, 8.2, 0.73], [4.93, 9.02, 6.53], [10.29, 1.66, 6.33], [0.51, 4.62, 8.85], [11.14, 10.55, 1.97], [6.41, 1.95, 1.66], [5.23, 5.27, 7.21], [5.99, 1.9, 5.88], [7.09, 7.48, 6.6]], "Si": [[10.62, 3.87, 9.57], [5.97, 8.09, 5.56], [6.57, 1.72, 7.33], [1.74, 10.58, 8.39], [1.58, 3.87, 7.91], [10.5, 1.1, 7.84], [8.16, 10.38, 7.93], [8.89, 6.36, 9.4], [5.18, 5.25, 5.57], [0.05, 2.15, 0.49], [4.05, 5.39, 8.35], [9.91, 10.93, 0.99], [7.06, 3.22, 0.79], [0.94, 9.36, 1.76], [2.19, 8.03, 4.08], [10.06, 8.05, 0.49], [4.37, 7.04, 2.26], [8.75, 7.77, 6.6], [2.5, 1.67, 10.01], [5.09, 2.88, 9.78], [7.25, 0.75, 2.43], [6.64, 9.77, 10.48], [3.54, 9.79, 5.94], [2.71, 5.17, 3.94], [11.2, 2.76, 5.47], [1.55, 2.47, 3.15]]}}, "density": {"method": "The volume that VASP's r²SCAN+rVV10 gave after the learned potential's quench.", "known_error": "It was 4% from the measured density (root mean square) in 45 oxide glasses and dense films.", "g_per_cm3": 2.48}, "thermal_conductivity": {"method": "Calculated by the harmonic theory of Allen and Feldman, in r²SCAN+rVV10 without spin, by our plane-wave PAW DFT code. That relaxed the cell's atoms again at its volume, to 0.003 eV/Å, and found its force constants by perturbation theory, at 500 eV and Γ. They were interpolated to 4×4×4 wavevectors, with the long-ranged forces of the Born charges. A mode's diffusivity sums its couplings to the others by the heat flux, and we gave that sum's delta function a Gaussian's standard deviation of 1.4 meV, which is four spacings of the lower half of the modes. The modes have Bose–Einstein statistics, and the structure is frozen at every temperature. Anharmonicity, the long free paths of sound waves, any electrons' heat and a film's interfaces are left out.", "known_error": "It usually reads low, and it failed its check on films. For about 55 bulk oxide glasses at room temperature, it gave a median 0.8 of the measured value, and 0.65 to 1.1 for eight in ten. About a quarter of those were measured as diffusivities, which we multiplied by our own heat capacities. For 19 oxide and nitride films the median was 0.8 too, but that range was 0.5 to 1.6, and it predicted the changes between one laboratory's films no better than assuming none. In–Zn and In–Ga–Zn oxides read 0.45 to 0.75, and no oxide of Hf or Zr could be checked. Other temperatures are nearly unchecked, and the cold values can be much lower still, as Si₃N₄'s was at 100 K.", "at_300_k_w_per_m_k": 0.797, "along_x_y_and_z_at_300_k_w_per_m_k": [0.787, 0.782, 0.822], "by_temperature_w_per_m_k": {"100 K": 0.415, "150 K": 0.568, "200 K": 0.671, "250 K": 0.744, "300 K": 0.797, "400 K": 0.869, "500 K": 0.914, "600 K": 0.943}}, "dielectric_response": {"method": "Perturbation theory in r²SCAN+rVV10 by our DFT code, on a shifted 2×2×2 mesh, with the ions' part from the harmonic modes at Γ. One soft mode can dominate that part in a cell.", "known_error": "These weren't themselves checked against measurements. In 356 oxide cells both constants were a median 2% above those of a method in VASP, whose static constant erred by about 25% against measured oxides. That one was 1.6 to 1.8 times too high for five of nine films with much La or Zr, and only 0.4 to 0.6 of the four highest measured constants, those of Nb₂O₅, SrTa₂O₆, LaLuO₃ and a bismuth borate.", "electronic_dielectric_constant": 2.4, "static_dielectric_constant": 6.67, "mean_born_charges_e": {"Ca": 2.29, "O": -1.69, "Si": 3.13}}, "run_times": ["r²SCAN+rVV10 relaxation, perturbation theory with a field and Allen–Feldman sums in our DFT code (100 atoms): 433 s on 16 vCPUs (AMD EPYC)."]}